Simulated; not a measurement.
{"formula": "BaPdCuSb2", "space_group": "P4/nmm", "property": "electric field gradients and quadrupole couplings", "method": {"name": "r²SCAN", "program": "our DFT code", "known_error": "In our tests on 74 crystals, 83 quadrupole couplings of various elements lay typically 10% from the measured ones, and within 25% four times in five, though small ones can be far off."}, "notes": ["The gradients are for atoms at rest. Vzz is the tensor's principal value of largest size. A coupling is the size of eQVzz/h, for the isotope's tabulated quadrupole moment Q (Stone, IAEA, INDC(NDS)-0833, 2021). A site's number counts its element's sites in the structure's order.", "Spin–orbit coupling is left out, which can move the gradients at and beside Sb. In our tests it moved some heavy elements' by next to nothing, and Bi's in Bi₂Se₃ by over half.", "The gradient at Pd is what is left of large parts that cancel. In our repeats of gradients over 0.3 × 10²¹ V/m² that passed our other checks, our DFT code's and VASP's sizes differed by over a quarter at 3 of 36 sites of Pd and 12 of 55 of Pt."], "caution": "Some of these results are doubtful; see the notes after them.", "values": {"sites": {"Ba": {"Vzz_1e21_V_per_m2": 3.72, "asymmetry": 0.0, "isotope": "137Ba", "quadrupole_coupling_size_MHz": 21.2, "highest_NQR_line_MHz": 10.6}, "Pd": {"Vzz_1e21_V_per_m2": -3.69, "asymmetry": 0.0, "isotope": "105Pd", "quadrupole_coupling_size_MHz": 58.8, "highest_NQR_line_MHz": 17.6}, "Cu": {"Vzz_1e21_V_per_m2": -0.19, "asymmetry": 0.0, "Vzz_axis": "along c", "isotope": "63Cu", "quadrupole_coupling_size_MHz": 1.01, "highest_NQR_line_MHz": 0.504}, "Sb1": {"Vzz_1e21_V_per_m2": -24.4, "asymmetry": 0.0, "isotope": "121Sb", "quadrupole_coupling_size_MHz": 320, "highest_NQR_line_MHz": 96.0}, "Sb2": {"Vzz_1e21_V_per_m2": 2.57, "asymmetry": 0.0, "isotope": "121Sb", "quadrupole_coupling_size_MHz": 33.7, "highest_NQR_line_MHz": 10.1}}}, "structure": {"origin_choice": 2, "cell": {"a": 4.717, "c": 10.867}, "sites": [["Ba", "2c", 0.25, 0.25, 0.241], ["Pd", "2c", 0.25, 0.25, 0.6236], ["Cu", "2a", 0.75, 0.25, 0], ["Sb", "2b", 0.75, 0.25, 0.5], ["Sb", "2c", 0.25, 0.25, 0.8766]], "relaxed_in": "r²SCAN", "starting_structure": "a calculated one from the Open Quantum Materials Database"}, "ground_state": {"method": "r²SCAN", "program": "our DFT code", "energy_above_hull_meV_per_atom": 10, "magnetic_order": "none"}, "notes_on_the_results": {"notes": ["At Cu, a coarser mesh of k-points changes the gradient by 25%.", "By Löwdin's projections, Cu's d orbitals hold 9.78 electrons, and dxy + dx²−y² − (dxz + dyz)/2 − dz² is 0.00, with z along the axis of Vzz. These counts move charge from anions to cations, so they compare only between sites with like neighbours, and to about 0.03 electron. A positive imbalance makes Vzz more positive, but uneven p orbitals, which aren't counted, often outweigh it.", "At Ba, Pd, Sb1 and Sb2, a coarser mesh of k-points may change the gradient by up to a quarter, or by 0.04 × 10²¹ V/m² where it is small."]}, "run_times": {"this_property": ["Our DFT code, r²SCAN single point with electric field gradients, 2 runs (10 atoms): 22 s (768 k-points) and 24 s (1,620 k-points) on 16 vCPUs (AMD EPYC).", "Our DFT code, r²SCAN single point (10 atoms, 384 k-points): 35 s on 4 vCPUs (AMD EPYC).", "Together these used 15 vCPU-minutes."]}}